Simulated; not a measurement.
{"formula": "Rb2Li2SiO4", "space_group": "P-1", "property": "point defect", "of": {"defect": "P on Si's site"}, "method": {"name": "r²SCAN supercell at one k-point, searched from several starting structures in PBEsol, corrected for its size, and set against HSE06's band edges", "program": "VASP 6.6.1, with our DFT code for the band edges and the permittivity, and pydefect 0.10.1 for the correction"}, "notes": ["Charges from +1 to −1 were calculated, in a supercell of 72 atoms whose images lie 10.3 Å apart. There, at one mean-value k-point, away from Γ, VASP relaxed ten defect structures with PBEsol, and then, with r²SCAN, the best at each charge that the defect held. A relaxation stops, often at its first step in the second functional, once it is predicted to gain under 4 meV more in the first or 8 meV in the second, and that gain is counted. One that runs out of steps may have up to 50 meV left. The size correction (after Kumagai and Oba) uses a static permittivity of 7.0 to 9.9 by axis.", "The remaining notes are on the crystal's structure and ground state.", "The gap in r²SCAN is typically 20 to 30% too narrow, by our tests."], "caution": "Some of these results are doubtful; see the notes after them.", "structure": {"cell": {"a": 5.458, "b": 5.634, "c": 8.672, "alpha": 83.65, "beta": 74.92, "gamma": 85.94}, "sites": [["Rb", "2i", 0.025, 0.1521, 0.2651], ["Rb", "2i", 0.2911, 0.7256, 0.0205], ["Li", "2i", 0.1971, 0.593, 0.4197], ["Li", "2i", 0.4287, 0.1857, 0.4387], ["Si", "2i", 0.3535, 0.3137, 0.72], ["O", "2i", 0.1398, 0.3581, 0.6128], ["O", "2i", 0.2298, 0.2057, 0.9023], ["O", "2i", 0.4196, 0.8663, 0.3807], ["O", "2i", 0.4994, 0.5598, 0.7191]], "relaxed_in": "r²SCAN", "starting_structure": "a calculated one from the Materials Project"}, "values": {"host_band_gap_eV": 5.73, "stable_charges": [1, -1], "further_charges_may_be_stable": true, "transition_levels": [{"charges": "+1/-1", "above_valence_band_eV": 5.18, "below_conduction_band_eV": 0.55}], "formation_energy_with_fermi_level_at_valence_band_top_eV": {"+1": -3.08, "-1": 7.28}, "formation_energy_with_fermi_level_in_mid_gap_eV": -0.22, "growth_for_these_energies": {"favours_the_defect": "most", "chemical_potentials_from_elements_at_0_K_eV": {"P": -1.14, "Si": -2.29}, "in_equilibrium_with": ["solid Li₂O from the Materials Project", "solid Rb₂LiP from Alexandria", "solid Rb₂LiPO₄"]}}, "ground_state": {"method": "r²SCAN", "program": "our DFT code", "energy_above_hull_meV_per_atom": 0, "magnetic_order": "none"}, "notes_on_the_results": {"notes": ["Aligned by the mean electrostatic potential, HSE06's valence-band top lies 0.81 eV below r²SCAN's, and its conduction-band bottom 0.14 eV above r²SCAN's, whose gap is 4.78 eV with the supercell's settings. Unless it is said below, a deep level stays put while those edges move, so its depth changes by that edge's shift.", "The level (+1/−1) is where those two charges cross, but the charge 0 may be stable between them, since the search for a trapped electron found only one that has at most a quarter of its orbital on any one atom, and whose depth this method can't give. Such a carrier can still be a small polaron that one atom shares with its neighbours. By r²SCAN or r²SCAN+rVV10, with the self-interaction taken out, most that we examined had over two thirds of their orbital on seven atoms. The charge of −1 may not be stable at all, since the state at a charge of 0 may lie lower.", "At a charge of +1, it has 4 O at 1.52 to 1.57 Å, where Si had 4 O at 1.62 to 1.67 Å. At a charge of −1, it has 3 O at 1.58 to 1.63 Å, where Si had 4 O at 1.62 to 1.67 Å (of which 1 O is now 3.05 Å away), and lies 0.3 Å off the site, and one O atom has moved 1.2 Å away from the defect's site.", "These further numbers aren't settled. At a charge of 0 the search for a trapped electron found one that is bound by 0.90 eV, but only 25% of it lies on its leading atom. The distortion that traps the electron costs 2.93 eV, so that its light would peak at 1.90 eV.", "O₂ is taken as no richer than at 1000 K and 1 bar, and all else is at 0 K. With the Fermi level less than 3.08 eV above the valence-band top its energy is below zero, so it would form until it had pushed the Fermi level back.", "Only the nearest neighbours are listed, so longer bonds may be left out. HSE06 often makes so wide a gap too narrow, by a few tenths of an eV or, in the widest, by over 2 eV, so levels may lie further from one edge or both than is given, and one just inside the true gap may be missed. The edges' error also passes into the formation energies of charged states, and of those with a shallow or localised carrier."], "on_the_method": {"known_error": "Twenty donors' levels were 0.15 eV from measured ones on average, but the seven deeper than 0.1 eV were 0.4 off and the worst 1.4; formation energies were 0.5 eV off for Schottky and Frenkel pairs, nearly all in halides, and a like calculation of neutral oxygen vacancies was 0.8 eV off."}}, "run_times": {"this_property": ["Our DFT code, r²SCAN single point (18 atoms, 36 k-points): 9 s on 4 vCPUs (Intel Xeon).", "Our DFT code, HSE06 single point with band energies (18 atoms, 24 k-points, bands at 1 k-point): 49 s on 16 vCPUs (AMD EPYC).", "Our DFT code, r²SCAN single point with band energies (18 atoms, 84 k-points, bands at 4 k-points): 8 s on 16 vCPUs (Intel Xeon).", "Our DFT code, r²SCAN DFPT Γ-point phonons, permittivity and Born charges with their ground state (18 atoms, 36 k-points, further k-points of its own for the field's response): 1.7 min on 4 vCPUs (Intel Xeon 6975P-C).", "pydefect, finite-size charge corrections, 14 runs: 2 to 4 s each on 4 vCPUs, summing to 37 s.", "Its runs, timed or not, include those on the perfect crystal, and any on an element, but not those behind its hull of competing phases."]}}